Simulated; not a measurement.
{"formula": "NiPtTe4", "space_group": "P2/m", "property": "plasma frequency and Fermi velocity", "method": {"name": "r²SCAN+rVV10", "program": "The DFT code and BoltzTraP2 26.3.1", "known_error": "In our tests on 28 metals, its plasma frequencies missed the measured ones by 13% in the median and were mostly too high, most of all in the magnets Fe and FeSn, at 1.7 and 2.6 times the measured."}, "notes": ["BoltzTraP2 interpolated the bands from 2922 irreducible k-points. The sums over the Fermi surface are at 300 K, without spin–orbit coupling. The plasma frequency is Drude's, unscreened. All electrons are taken to have one mean free path λ, which isn't calculated. Correlations that make electrons heavier are left out."], "values": {"plasma_frequency_eV": 4.02, "rms_fermi_velocity_1e5_m_per_s": 5.47, "resistivity_times_mean_free_path_1e-16_ohm_m2": 18.3, "lowest_plasma_frequency_eV": 3.82, "highest_plasma_frequency_eV": 4.15, "resistivity_times_mean_free_path_along_best_axis_1e-16_ohm_m2": 16.5, "resistivity_times_mean_free_path_along_worst_axis_1e-16_ohm_m2": 19.8}, "structure": {"cell": {"a": 5.285, "b": 3.946, "c": 6.851, "beta": 90.54}, "sites": [["Ni", "1a", 0, 0, 0], ["Pt", "1f", 0, 0.5, 0.5], ["Te", "2m", 0.2602, 0, 0.3276], ["Te", "2n", 0.2453, 0.5, 0.8448]], "relaxed_in": "r²SCAN+rVV10", "starting_structure": "a calculated one from the Alexandria database"}, "ground_state": {"method": "r²SCAN+rVV10", "program": "dft", "energy_above_hull_meV_per_atom": 10, "magnetic_order": "none"}, "notes_on_the_results": {"notes": ["The plasma frequency is 4.15 eV along b, 4.08 at 17° from [101] and 3.82 at 2° from [10−1], with a root mean square of 4.02. On their own k-mesh, these sums have 0.49 states per eV and atom at the Fermi level.", "The resistivity times λ is 16.5 × 10⁻¹⁶ Ω m² at 16° from [101], 19.0 along b and 19.8 along [10−1], with a harmonic mean of 18.3."]}, "run_times": {"this_property": ["r²SCAN+rVV10 single point with band energies, 8 runs (6 atoms, 300 k-points): from 12 s (bands at 320 k-points) to 26 s (bands at 1,461 k-points) on 16 vCPUs (AMD EPYC), summing to 2.3 min.", "BoltzTraP2, band interpolation and Boltzmann transport, 4 runs (6 atoms, 6 bands): from 8 s (384 irreducible k-points) to 75 s (2,922 irreducible k-points) on 4 vCPUs (AMD EPYC), summing to 1.8 min.", "Together these used 44 vCPU-minutes."]}}